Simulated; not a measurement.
{"formula": "K3CeCl6", "space_group": "R-3", "property": "refractive index and optical absorption", "method": {"name": "r²SCAN+U by independent particles, moved to HSE06's gap, without excitons, local fields, phonons or spin–orbit coupling", "program": "dft", "known_error": "We have no test on magnets, and in our tests on 54 other crystals with direct gaps over 1.2 eV, it missed the refractive index measured below the gap by 3% on average."}, "notes": ["Spin–orbit coupling, which is left out, splits a partly filled f shell, and may change the gap and this spectrum markedly.", "The onsets share the error of HSE06's gap. We have no test on such magnets, and in our tests on 44 magnetic insulators of 3d metals HSE06 missed the measured gap by 0.7 eV on average.", "Coordinates of k are in the reciprocal axes of the conventional cell.", "The remaining notes are on the crystal's structure and ground state.", "In our tests on UO₂, CeO₂ and CeF₃, the gap in r²SCAN+U was about 1 to 3 eV too narrow (against the measured gaps in Chen and Kaltsoyannis, J. Phys. Chem. C 126, 11426, 2022; Lukens et al., Chemical Science, 2023; and Itoh et al., Journal of Luminescence, 2009).", "r²SCAN+U can choose the wrong magnetic order, or give one to a crystal that really has none."], "caution": "Some of these results are doubtful; see the notes after them.", "values": {"refractive_index_at_long_wavelengths": 1.49, "electronic_permittivity": 2.23, "refractive_index_at_589_nm": 1.5, "refractive_index_at_589_nm_by_polarisation": {"across c": 1.51, "along c": 1.5}, "birefringence_at_long_wavelengths": 0.005, "birefringence_at_589_nm": 0.006, "abbe_number": 62, "onset_of_direct_absorption_at_1_per_μm_eV": 6.38, "onset_above_band_gap_eV": 1.55, "onset_of_direct_absorption_at_10_per_μm_eV": 7.97, "direct_absorption_at_589_nm_per_μm": 0, "efficiency_of_an_ideal_solar_cell_0.5_μm_thick_by_direct_absorption_percent": 0.0}, "structure": {"cell": {"a": 12.77, "c": 15.107}, "sites": [["K", "18f", 0.0469, 0.2711, 0.2033], ["Ce", "3a", 0, 0, 0], ["Ce", "3b", 0, 0, 0.5], ["Cl", "18f", 0.0232, 0.1946, 0.402], ["Cl", "18f", 0.0304, 0.186, 0.8895]], "relaxed_in": "r²SCAN+U (U = 1 eV on Ce)", "starting_structure": "a calculated one from the Alexandria database"}, "ground_state": {"method": "r²SCAN+U", "program": "dft", "energy_above_hull_meV_per_atom": 30, "magnetic_order": "ferromagnetic", "kind_of_order_is_decided_in_this_method": false}, "notes_on_the_results": {"notes": ["Every transition is moved up by 2.71 eV, which makes the least direct gap 4.83 eV, as in HSE06. That is also its band gap.", "The transition across r²SCAN+U's least direct gap, at the zone-boundary point k = (0.5, 0.5, 0), is forbidden or nearly so: its Kane energy 2|p|²/m is under 0.01 eV. No transition at that point up to 3.0 eV higher has a mean Kane energy of 1 eV.", "Direct absorption that is under 1 per μm, but can still matter in a thick piece, begins at the least direct gap of 4.83 eV.", "The polarisations' onsets lie close together: their spread, from where one reaches 1 per μm to where all do, is 0.06 eV.", "Up to 12 eV, the mean ε₂, smoothed by 0.1 eV, has 5 peaks, of which the lowest in energy and the most prominent are 0.19 at 6.5 eV, 0.23 at 7.3 eV, 0.64 at 8.1 eV and 3.7 at 9.4 eV.", "The shift exceeds the gap that it corrects, so the strength of the absorption near the edge is uncertain. Where that absorption is strong, the index is uncertain too, even at long wavelengths. In a magnet one shift for all transitions is crude, and those within an ion's own shell, which colour many such crystals, are missing. r²SCAN+U misplaces the f levels of Ce, so the transitions from or to them are unreliable.", "The remaining notes are on the crystal's structure and ground state.", "The magnetic order is undecided, since the lowest states are too close to rank with confidence. The spins lie 7.6 Å or more apart and hardly couple, so they would be paramagnetic at all but the lowest temperatures."]}, "run_times": {"this_property": ["HSE06 single point with band energies, 2 runs (20 atoms, 3×3×3 k-mesh, bands at 3 k-points, spin-polarised): 6.0 to 7.5 min each on 32 vCPUs (Intel Xeon).", "PBEsol+U single point, 2 runs (20 atoms, 4 k-points, spin-polarised): 17 to 24 s each on 4 vCPUs (Intel Xeon).", "PBEsol+U search for the lowest filling of the orbitals (20 atoms, 4 k-points, spin-polarised, light settings): 1.8 min on 4 vCPUs (Intel Xeon).", "r²SCAN+U single point with independent-particle optics, 2 runs (20 atoms, 128 k-points, spin-polarised): 2.3 min (1 k-point for the optics, 65 empty bands) and 60 min (145 empty bands, k·p interpolation between the k-points) on 16 vCPUs (Intel Xeon).", "Together these used 24 vCPU-hours."]}}